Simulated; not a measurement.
{"material": "amorphous Hf₈₉Al₁₁ oxynitride with 5% N", "nominal_atomic_percent": {"Al": 3.8, "Hf": 30.72, "N": 3.27, "O": 62.21}, "how_its_cells_were_made": "The learned potential PET-MAD-S 1.6 cooled 6 melts of about 100 atoms (starting temperature 4100 to 4500 K) at 90 to 290 K/ps, with its pressure corrected to DFT's, to 45% of their starting temperature, and then to 300 K in a few ps. VASP, in r²SCAN+rVV10 without spin, then relaxed each glass's atoms and volume at 0 K. Springs kept the hot anions from pairing. So fast a quench leaves more disorder than a real glass has, and the composition may really crystallise or unmix.", "cell": "Number 2 of 6. One cell's values scatter about the glass's.", "atoms_in_the_cell": {"Al": 4, "Hf": 31, "N": 4, "O": 62}, "structure": {"method": "A learned potential's quench, last relaxed in r²SCAN+rVV10 by our DFT code.", "cubic_cell_side_angstrom": 10.705, "positions_angstrom": {"Al": [[1.25, 1.1, 9.48], [1.75, 6.26, 0.05], [9.75, 0.38, 0.96], [3.17, 8.58, 6.08]], "Hf": [[4.41, 9.83, 8.64], [4.91, 3.34, 2.43], [7.03, 2.12, 5.14], [3.69, 3.76, 6.01], [2.02, 2.33, 1.71], [7.09, 1.51, 10.56], [7.05, 6.14, 10.68], [1.92, 0.96, 6.24], [9.64, 6.23, 2.03], [3.72, 10.6, 3.19], [3.7, 6.19, 7.91], [4.44, 7.88, 1.53], [6.49, 7.24, 7.7], [5.29, 2.16, 8.04], [9.5, 2.18, 7.27], [7.77, 10.25, 8.01], [8.62, 8.04, 4.92], [0.47, 3.42, 4.3], [1.01, 8.82, 3.48], [7.4, 9.14, 2.22], [8.97, 5.2, 6.99], [4.52, 4.46, 10.16], [10.05, 3.68, 10.47], [1.04, 6.28, 6.27], [6.01, 5.89, 4.39], [2.61, 5.94, 3.23], [9.92, 7.53, 9.35], [6.1, 9.8, 5.19], [8.07, 3.64, 2.48], [2.1, 9.57, 0.3], [9.68, 0.41, 4.12]], "N": [[8.3, 1.33, 8.9], [7.84, 10.14, 3.96], [5.5, 6.19, 9.25], [2.69, 8.87, 2.24]], "O": [[6.48, 8.93, 8.9], [0.22, 5.41, 0.32], [9.15, 2.11, 0.86], [2.08, 7.65, 4.87], [10.39, 10.18, 2.39], [2.39, 4.95, 6.95], [4.25, 9.25, 4.79], [4.86, 5.81, 6.2], [10.59, 6.25, 7.98], [5.49, 0.63, 9.6], [5.37, 9.66, 2.27], [0.67, 1.38, 7.89], [0.74, 6.94, 2.64], [10.28, 9.32, 4.99], [8.13, 6.4, 8.7], [3.44, 1.9, 7.21], [2.27, 7.51, 7.33], [4.17, 4.53, 4.04], [9.38, 9.14, 8.47], [0.48, 1.86, 2.92], [4.64, 8.16, 7.27], [10.67, 1.55, 5.53], [6.12, 3.12, 9.7], [3.06, 6.32, 1.22], [1.04, 7.85, 10.34], [9.83, 6.58, 5.55], [6.42, 7.64, 1.11], [8.03, 3.41, 6.51], [6.51, 3.75, 3.87], [5.58, 2.95, 6.23], [10.44, 4.06, 6.16], [5.78, 0.15, 7.12], [1.41, 5.19, 4.63], [7.39, 6.2, 6.05], [4.31, 3.99, 8.18], [2.75, 5.48, 9.57], [7.77, 5.66, 2.98], [2.69, 0.47, 1.38], [3.75, 3.15, 0.74], [9.57, 3.82, 8.63], [2.92, 10.05, 7.02], [1.98, 4.13, 2.53], [0.32, 10.69, 10.52], [7.47, 8.8, 6.48], [6.56, 2.37, 1.69], [8.42, 4.64, 0.62], [8.88, 7.24, 0.36], [4.53, 6.81, 3.25], [9.98, 4.36, 2.83], [5.7, 4.95, 1.09], [6.64, 7.88, 4.19], [3.68, 1.94, 3.04], [9.01, 7.94, 2.92], [3.85, 8.69, 10.32], [1.08, 2.55, 10.52], [5.57, 0.88, 4.43], [8.05, 10.46, 0.82], [8.66, 2.25, 3.87], [2.24, 2.67, 5.15], [8.29, 0.78, 6.25], [1.99, 10.53, 4.41], [2.71, 0.13, 9.47]]}}, "density": {"method": "The volume that VASP's r²SCAN+rVV10 gave after the learned potential's quench.", "known_error": "It was 4% from the measured density (root mean square) in 45 oxide glasses and dense films.", "g_per_cm3": 9.05}, "thermal_conductivity": {"method": "Calculated by the harmonic theory of Allen and Feldman, in r²SCAN+rVV10 without spin, by our plane-wave PAW DFT code. That relaxed the cell's atoms again at its volume, to 0.003 eV/Å, and found its force constants by perturbation theory, at 500 eV and Γ. They were interpolated to 4×4×4 wavevectors, with the long-ranged forces of the Born charges. A mode's diffusivity sums its couplings to the others by the heat flux, and we gave that sum's delta function a Gaussian's standard deviation of 1.2 meV, which is four spacings of the lower half of the modes. The modes have Bose–Einstein statistics, and the structure is frozen at every temperature. Anharmonicity, the long free paths of sound waves, any electrons' heat and a film's interfaces are left out.", "known_error": "It usually reads low, and it failed its check on films. For about 55 bulk oxide glasses at room temperature, it gave a median 0.8 of the measured value, and 0.65 to 1.1 for eight in ten. About a quarter of those were measured as diffusivities, which we multiplied by our own heat capacities. For 19 oxide and nitride films the median was 0.8 too, but that range was 0.5 to 1.6, and it predicted the changes between one laboratory's films no better than assuming none. In–Zn and In–Ga–Zn oxides read 0.45 to 0.75, and no oxide of Hf or Zr could be checked. Other temperatures are nearly unchecked, and the cold values can be much lower still, as Si₃N₄'s was at 100 K.", "at_300_k_w_per_m_k": 0.843, "along_x_y_and_z_at_300_k_w_per_m_k": [0.905, 0.852, 0.772], "by_temperature_w_per_m_k": {"100 K": 0.4, "150 K": 0.56, "200 K": 0.684, "250 K": 0.776, "300 K": 0.843, "400 K": 0.928, "500 K": 0.975, "600 K": 1.0}}, "dielectric_response": {"method": "Perturbation theory in r²SCAN+rVV10 by our DFT code, on a shifted 2×2×2 mesh, with the ions' part from the harmonic modes at Γ. One soft mode can dominate that part in a cell.", "known_error": "These weren't themselves checked against measurements. In 356 oxide cells both constants were a median 2% above those of a method in VASP, whose static constant erred by about 25% against measured oxides. That one was 1.6 to 1.8 times too high for five of nine films with much La or Zr, and only 0.4 to 0.6 of the four highest measured constants, those of Nb₂O₅, SrTa₂O₆, LaLuO₃ and a bismuth borate.", "electronic_dielectric_constant": 4.48, "static_dielectric_constant": 22.8, "mean_born_charges_e": {"Al": 3.06, "Hf": 4.99, "N": -3.2, "O": -2.49}}, "notes_on_the_results": {"remarks": ["1 of the 6 melts showed Bragg peaks at first, and ended amorphous only when cooled again, faster."]}, "run_times": ["r²SCAN+rVV10 relaxation, perturbation theory with a field and Allen–Feldman sums in our DFT code (101 atoms): 1,016 s on 16 vCPUs (AMD EPYC)."]}